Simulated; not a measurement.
{"formula": "MgInCl3", "space_group": "Pnma", "property": "Bader charges", "method": {"name": "r²SCAN+rVV10, with Bader's analysis of the density", "program": "our DFT code", "known_error": "In our tests on over 100 crystals, our DFT code's and VASP's mean charges of an element differed by 0.01 e in the median, and by about 0.3 e at most, in perchlorates, where our DFT code's match a calculation with all the electrons."}, "notes": ["Sites are numbered by element in the order of the structure's list, and are given only where an element's atoms differ by 0.05 e or more.", "A Bader charge is not an oxidation state: in a salt it's usually smaller, and in an alloy it also counts how the atoms share the space.", "Our own script averages the atoms' charges, and gives any maximum of the density on a bond between two like atoms of a non-metal or metalloid to those atoms.", "The remaining notes are on the crystal's structure and ground state.", "The gap of a halide in r²SCAN+rVV10 is typically 25 to 35% too narrow, by our tests."], "values": {"mean_charges_e": {"Mg": 1.74, "In": 0.81, "Cl": -0.85}, "charges_of_unlike_sites_e": {"Cl1": -0.88, "Cl2": -0.86, "Cl3": -0.81}, "mean_basin_volumes_Å3": {"Mg": 5.5, "In": 27.6, "Cl": 29.4}}, "structure": {"cell": {"a": 8.948, "b": 3.699, "c": 14.638}, "sites": [["Mg", "4c", 0.1602, 0.25, 0.0547], ["In", "4c", 0.4628, 0.25, 0.8242], ["Cl", "4c", 0.0233, 0.25, 0.9018], ["Cl", "4c", 0.177, 0.25, 0.5005], ["Cl", "4c", 0.2714, 0.25, 0.2065]], "relaxed_in": "r²SCAN+rVV10", "starting_structure": "a calculated one from the Alexandria database"}, "ground_state": {"method": "r²SCAN+rVV10", "program": "our DFT code", "energy_above_hull_meV_per_atom": 0, "magnetic_order": "none"}, "run_times": {"this_property": ["Our DFT code, r²SCAN+rVV10 single point with Bader charges (20 atoms, 84 k-points): 15 s on 16 vCPUs (AMD EPYC)."]}}